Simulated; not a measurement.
{"material": "amorphous C₈₁H₁₉ at 3.217 g/cm³", "family": "covalent amorphous films", "design": {"base": "C", "second": "H", "second_percent": 19, "third": null, "third_percent": 0, "fourth": null, "fourth_percent": 0, "packing": 105}, "nominal_atomic_percent": {"C": 81.0, "H": 19.0}, "method": "One cell of this glass, which learned potentials quenched from the melt and DFT then relaxed. One cell's values scatter about the glass's. Springs hindered gas molecules from forming while it was hot, and where there is Si they also hinder any O from bonding to C or H. The density is an input. So fast a quench leaves far more dangling bonds than a real film has, and the composition may really crystallise or unmix. VASP then calculated the cells in r²SCAN+rVV10 at one k-point, without spin. A cell counts as relaxed if no force is over 0.15 eV/Å. A learned potential proposes how the ions follow a strain or a field, and directions in which it slides are pinned. That can leave one cell's modulus a fifth too high. The moduli are Voigt's averages, an upper bound. Neighbours are counted within 0.4 Å of the sum of their covalent radii but not across four-membered rings, and their means are over the atoms other than hydrogen. The mean bond length averages each kind of bond's median, and leaves out bonds to hydrogen. The formation energy is from the elements' crystals and molecules, whose runs had their own cutoff and k-meshes, with no correction. The electrons' responses are plain r²SCAN's. The spectrum is of independent electrons on a finer mesh, with the empty bands raised by HSE06's shift. The index is at 633 nm, from ε∞ in a finite field, with that spectrum's dispersion. A defect's absorption can pull a cell's index below √ε∞.", "check_against_measurements": {"summary": "Against measurements on deposited films, at their measured densities, this method's mean error, and its root-mean-square error in a change, were: Young's modulus 15% high and 31% (9 cases, and 4 with no value); index 31% high and 76% (10 cases, and 7 with no value); dielectric constant κ 4% low and 23% (13 cases, and 1 with no value). Over amorphous materials of all sorts, they were 1% high and 2% for 50 bond lengths, and 1% high and 13% for 53 coordination numbers. The index did no better than predicting no change. No formation energy or thermal conductivity was compared.", "properties": {"Young's modulus": {"bar": "missed, with an error in a change of 31%, against a bar of 22% and 143% for predicting no change", "least_change_taken_as_resolved": "37%"}, "dielectric constant κ": {"bar": "missed, with an error in a change of 23%, against a bar of 15% and 40% for predicting no change", "least_change_taken_as_resolved": "27%"}, "mean bond length": {"bar": "missed, with an error in a change of 2.7% among films, against a bar of 2% and 22% for predicting no change", "least_change_taken_as_resolved": "4%"}, "mean coordination number": {"bar": "missed, with an error in a change of 13% (15% among films), against a bar of 10% and 69% for predicting no change", "least_change_taken_as_resolved": "17%"}}, "failed": {"refractive index": "an error in a change of 76%, against a bar of 3.5% and 18% for predicting no change"}}, "atoms_in_the_cell": {"C": 94, "H": 22}, "density_g_per_cm3": 3.217, "youngs_modulus_gpa": 818.91, "mean_coordination": 3.809, "mean_bond_length_angstrom": 1.497, "formation_energy_ev_per_atom": 0.441, "pressure_gpa": 38.978, "bulk_modulus_gpa": 453.457, "shear_modulus_gpa": 341.493, "hse06_gap_between_levels_at_gamma_ev": 0.494, "failures": ["It gave no response to a field. Its ε∞ was very uneven or far too large, as a level in the gap can make it, and is left out."], "structure_from_the_learned_potential": {"cubic_cell_side_angstrom": 8.407, "positions_angstrom": {"C": [[7.199, 8.39, 2.906], [7.546, 7.433, 7.647], [6.681, 0.68, 1.674], [1.891, 3.691, 7.108], [3.755, 5.466, 5.558], [8.061, 0.816, 5.22], [3.066, 8.281, 7.702], [6.828, 2.652, 8.035], [7.659, 1.42, 8.008], [7.144, 6.292, 6.752], [3.103, 2.306, 3.253], [7.971, 1.026, 0.973], [2.751, 1.312, 7.251], [0.192, 5.328, 4.985], [5.953, 7.977, 5.179], [1.698, 2.29, 3.743], [1.086, 7.11, 2.36], [6.692, 6.705, 5.397], [3.157, 8.329, 3.053], [3.653, 6.887, 5.03], [0.984, 4.694, 2.39], [3.151, 2.391, 1.675], [5.795, 5.758, 2.911], [1.638, 5.82, 3.049], [4.225, 1.374, 1.286], [5.904, 8.181, 3.678], [6.002, 2.031, 5.691], [4.818, 1.436, 8.337], [6.626, 3.13, 6.601], [4.025, 2.044, 7.312], [2.743, 4.628, 0.764], [3.818, 0.893, 5.267], [6.17, 3.382, 3.439], [7.115, 6.989, 0.722], [2.204, 3.521, 5.732], [3.697, 3.662, 1.262], [2.607, 8.184, 0.695], [7.952, 4.748, 2.506], [7.535, 3.819, 3.574], [4.481, 7.777, 7.262], [8.002, 3.324, 6.077], [3.733, 6.999, 3.535], [7.507, 4.521, 1.004], [3.806, 1.065, 3.783], [5.097, 4.791, 5.237], [6.843, 0.331, 7.316], [0.127, 5.551, 6.448], [3.695, 0.051, 1.64], [5.412, 5.338, 1.44], [1.512, 5.324, 4.394], [4.632, 6.309, 7.726], [1.049, 6.605, 6.708], [4.959, 3.965, 1.439], [6.706, 0.675, 5.866], [1.958, 6.941, 1.093], [1.689, 2.248, 7.899], [3.626, 5.473, 7.048], [6.824, 3.301, 0.853], [4.829, 7.496, 1.579], [2.457, 1.099, 5.804], [3.061, 5.951, 1.335], [4.5, 7.951, 5.706], [5.458, 4.608, 3.896], [1.645, 8.296, 3.154], [6.574, 5.577, 0.546], [8.017, 4.029, 4.801], [1.443, 4.047, 1.14], [5.988, 2.187, 4.217], [2.795, 4.668, 7.714], [6.01, 8.001, 0.895], [0.336, 1.991, 5.893], [0.522, 7.602, 7.362], [7.752, 6.382, 4.396], [8.028, 0.916, 3.735], [5.895, 3.001, 1.987], [0.906, 1.222, 3.068], [5.114, 7.091, 3.017], [5.506, 1.586, 2.066], [3.082, 5.856, 2.809], [1.682, 2.268, 5.217], [0.41, 4.235, 7.106], [7.876, 7.134, 2.175], [0.526, 1.867, 1.751], [7.329, 6.015, 2.996], [5.527, 0.183, 7.995], [2.555, 4.679, 5.062], [4.535, 2.016, 5.929], [0.333, 4.54, 0.212], [1.696, 2.508, 1.018], [0.47, 1.733, 7.321], [4.413, 6.277, 0.854], [5.263, 1.154, 3.469], [5.705, 4.303, 6.585], [6.064, 5.553, 7.475]], "H": [[1.484, 8.012, 4.188], [2.036, 6.432, 6.408], [5.661, 2.166, 8.376], [2.63, 7.166, 5.226], [3.609, 3.189, 3.632], [0.088, 0.096, 0.883], [1.852, 0.222, 5.683], [5.905, 5.958, 5.219], [1.371, 6.596, 0.29], [3.519, 4.921, 3.136], [8.406, 7.227, 4.314], [0.973, 0.142, 7.607], [7.203, 1.8, 3.809], [3.844, 3.054, 7.637], [1.881, 0.552, 0.84], [4.15, 2.922, 5.457], [1.278, 3.263, 3.428], [4.861, 3.933, 7.124], [2.471, 7.651, 7.114], [0.225, 8.362, 5.514], [0.541, 5.589, 0.176], [8.36, 2.697, 2.148]]}}, "structure_relaxed_by_dft": {"cubic_cell_side_angstrom": 8.407, "positions_angstrom": {"C": [[7.18, 8.386, 2.905], [7.556, 7.415, 7.652], [6.669, 0.672, 1.683], [1.905, 3.681, 7.127], [3.719, 5.475, 5.567], [8.039, 0.848, 5.219], [3.075, 8.286, 7.702], [6.967, 2.66, 8.038], [7.638, 1.376, 8.023], [7.155, 6.281, 6.75], [3.086, 2.304, 3.264], [7.972, 1.007, 0.984], [2.738, 1.308, 7.249], [0.195, 5.321, 4.96], [5.95, 7.98, 5.186], [1.676, 2.263, 3.75], [1.083, 7.129, 2.339], [6.697, 6.706, 5.395], [3.153, 8.328, 3.054], [3.639, 6.891, 5.025], [1.015, 4.704, 2.466], [3.155, 2.389, 1.696], [5.779, 5.746, 2.903], [1.635, 5.89, 2.999], [4.226, 1.378, 1.303], [5.897, 8.178, 3.691], [6.0, 2.024, 5.728], [4.821, 1.472, 8.341], [6.647, 3.126, 6.621], [3.998, 2.049, 7.314], [2.758, 4.625, 0.778], [3.798, 0.892, 5.271], [6.19, 3.348, 3.459], [7.107, 6.997, 0.707], [2.182, 3.529, 5.727], [3.718, 3.662, 1.293], [2.617, 8.196, 0.698], [7.957, 4.748, 2.519], [7.539, 3.8, 3.587], [4.478, 7.786, 7.264], [7.988, 3.35, 6.072], [3.731, 7.005, 3.532], [7.524, 4.546, 1.017], [3.787, 1.061, 3.789], [5.036, 4.731, 5.238], [6.849, 0.315, 7.321], [0.138, 5.553, 6.425], [3.695, 0.057, 1.644], [5.415, 5.331, 1.439], [1.476, 5.225, 4.261], [4.634, 6.317, 7.723], [1.044, 6.619, 6.661], [4.985, 3.949, 1.454], [6.701, 0.674, 5.873], [1.959, 6.959, 1.073], [1.694, 2.269, 7.902], [3.613, 5.485, 7.056], [6.889, 3.287, 0.863], [4.828, 7.498, 1.578], [2.434, 1.106, 5.813], [3.063, 5.959, 1.318], [4.489, 7.954, 5.709], [5.441, 4.596, 3.912], [1.641, 8.287, 3.152], [6.573, 5.574, 0.543], [7.999, 4.038, 4.812], [1.457, 4.041, 1.172], [5.902, 2.201, 4.273], [2.802, 4.669, 7.727], [6.001, 8.01, 0.886], [0.311, 2.01, 5.909], [0.538, 7.599, 7.353], [7.761, 6.396, 4.388], [8.001, 0.965, 3.72], [5.931, 2.988, 1.998], [0.92, 1.187, 3.064], [5.109, 7.09, 3.013], [5.504, 1.582, 2.086], [3.079, 5.882, 2.793], [1.642, 2.27, 5.227], [0.429, 4.24, 7.109], [7.856, 7.14, 2.172], [0.544, 1.84, 1.751], [7.323, 6.012, 2.999], [5.52, 0.201, 7.993], [2.537, 4.651, 5.033], [4.519, 2.021, 5.927], [0.36, 4.558, 0.235], [1.71, 2.51, 1.029], [0.446, 1.767, 7.34], [4.42, 6.279, 0.847], [5.249, 1.155, 3.486], [5.691, 4.282, 6.614], [6.061, 5.548, 7.466]], "H": [[1.473, 7.982, 4.183], [2.027, 6.467, 6.34], [5.577, 2.218, 0.038], [2.617, 7.189, 5.202], [3.589, 3.188, 3.651], [0.079, 0.07, 0.898], [1.813, 0.24, 5.687], [5.932, 5.987, 5.19], [1.371, 6.657, 0.257], [3.509, 4.94, 3.125], [0.011, 7.237, 4.307], [1.018, 0.085, 7.651], [7.515, 1.926, 3.56], [3.804, 3.056, 7.623], [1.898, 0.567, 0.836], [4.139, 2.934, 5.459], [1.23, 3.189, 3.438], [4.878, 3.896, 7.189], [2.486, 7.635, 7.128], [0.212, 8.393, 5.502], [0.594, 5.6, 0.186], [8.374, 2.669, 2.131]]}}, "run_times": ["melt and quenches on learned NEPs in LAMMPS, and an anneal on PET-MAD-S 1.6, 6 runs (115 to 116 atoms): 7,447 to 7,952 s each on 4 vCPUs (AMD EPYC).", "r²SCAN+rVV10 relaxation in VASP, 6 runs (115 to 116 atoms): 227 to 827 s each on 16 vCPUs (AMD EPYC, Intel Xeon).", "r²SCAN response to a field in VASP, 2 runs (116 atoms): 429 to 1,479 s each on 16 vCPUs (AMD EPYC, Intel Xeon).", "r²SCAN+rVV10 force constants in VASP, 2 runs (116 atoms): 300 to 527 s each on 16 vCPUs (Intel Xeon).", "r²SCAN+rVV10 elastic constants in VASP, 6 runs (115 to 116 atoms): 361 to 1,569 s each on 16 vCPUs (AMD EPYC, Intel Xeon).", "HSE06 levels in VASP, 4 runs (115 to 116 atoms): 45 to 233 s each on 16 vCPUs (AMD EPYC, Intel Xeon).", "r²SCAN optical spectrum in VASP, 4 runs (115 to 116 atoms): 234 to 422 s each on 16 vCPUs (AMD EPYC, Intel Xeon).", "r²SCAN response to a field in VASP, with no result, 2 runs: 42 to 53 s each on 16 vCPUs (AMD EPYC)."]}